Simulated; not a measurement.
{"formula": "MnPt4", "space_group": "C2/m", "property": "magnetic moments under pressure", "method": {"name": "r²SCAN, from cells of slightly less and more volume with the shape and atoms relaxed, at 0 K", "program": "dft", "known_error": "In our tests of r²SCAN on three strongly magnetic metals, the net moment's fall with pressure was within 12% of the measured one in two of them, but three times too small in YFe₂, and in 29 crystals whose d ln m/d ln V was 1 or more, another meta-GGA found no magnetic order in half, and typically differed by a factor of two in the rest."}, "notes": ["The values leave out spin–orbit coupling.", "The remaining notes are on the crystal's structure and ground state.", "r²SCAN can give a metal moments that are too large, or that the real one lacks, and can choose the wrong order."], "caution": "The crystal's structure or ground state is in some doubt; see the notes after the results.", "values": {"log_moment_slope_with_log_volume": 0.44, "hydrostatic_bulk_modulus_GPa": 232}, "structure": {"cell": {"a": 14.203, "b": 3.912, "c": 5.524, "beta": 101.09}, "sites": [["Mn", "4i", 0.3996, 0, 0.2007], ["Pt", "2a", 0, 0, 0], ["Pt", "2c", 0, 0, 0.5], ["Pt", "4i", 0.1957, 0, 0.5999], ["Pt", "4i", 0.2004, 0, 0.1001], ["Pt", "4i", 0.4006, 0, 0.7044]], "relaxed_in": "r²SCAN", "starting_structure": "a calculated one from the Alexandria database"}, "ground_state": {"method": "r²SCAN", "program": "dft", "energy_above_hull_meV_per_atom": 13, "magnetic_order": "antiferromagnetic"}, "notes_on_the_results": {"notes": ["With 2% less and more volume (steps of 0.02 in ln V), and the shape and atoms relaxed, in the same magnetic order, the pressure changes by +4.88 and −4.39 GPa, which is a bulk modulus of 232 GPa. Each 1% of volume changes a by 0.35%, b by 0.33% and c by 0.32%, and the angles too.", "The integral of the spin density's size, which is 0.99 μB per atom, changes by −0.89% when squeezed and by +0.87% when stretched, so d ln m/d ln V is 0.44.", "The remaining notes are on the crystal's structure and ground state.", "The crystal's relaxation began in space group Imma with 10 atoms in the primitive cell, and didn't keep that symmetry.", "Against the structure on which the magnetic orders were first compared, the lowest one's relaxation strains the crystal by up to 10.2% and shifts atoms by up to 0.57 Å."]}, "run_times": {"this_property": ["r²SCAN relaxation in a fixed cell, 9 runs (40 atoms, 225 k-points, spin-polarised): from 1.9 min (1 step) to 13 min (3 steps) on 16 vCPUs, summing to 61 min."]}}